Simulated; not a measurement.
{"formula": "TiPd6In5", "space_group": "Cmmm", "property": "relaxed structure and formation energy", "method": {"name": "r²SCAN", "program": "dft", "known_error": "On alloys and other crystals with few anions or none in our tests, it missed measured formation enthalpies by 0.05 eV per atom and volumes by 1.5% on average. Its competing phases and elements may have used any of our builds. Put on one zero, their energies agreed within 0.13 meV per atom in nine of ten, but about one magnetic run in fifty ended in another state."}, "notes": ["A learned potential took the relaxation's first steps, and DFT finished it. No distortion of lower symmetry was looked for, except any that an order of spins or orbitals brings, so the crystal may be unstable against one.", "The hull is built from a list of measured and predicted phases of these elements, in the same method. Most of those were relaxed by a learned potential and then loosely by DFT, which in a few left the potential's cell as it was.", "In our tests the cohesive energies of 22 transition metals missed by 0.4 eV per atom on average, and a compound carries its elements' errors in proportion.", "The states at the Fermi level are averaged over about 0.1 eV.", "A label such as Pd1 counts that element's sites, in the structure's order.", "The formation energy is relative to ω-Ti (lower in r²SCAN than its usual form), fcc Pd (ferromagnetic in r²SCAN, unlike the real metal; the moments lower that metal by about 10 meV per Pd atom) and tetragonal In."], "structure": {"cell": {"a": 4.585, "b": 13.753, "c": 6.521}, "sites": [["Ti", "2a", 0, 0, 0], ["Pd", "4l", 0, 0.5, 0.2335], ["Pd", "8n", 0, 0.1611, 0.244], ["In", "2d", 0, 0, 0.5], ["In", "4i", 0, 0.333, 0], ["In", "4j", 0, 0.3349, 0.5]], "relaxed_in": "r²SCAN", "before_relaxation": {"source": "a calculated one from the Alexandria database", "space_group": "P2/m", "cell": {"a": 4.615, "b": 6.609, "c": 7.274, "beta": 107.74}, "sites": [["Ti", "1a", 0, 0, 0], ["Pd", "2j", 0.5, 0.2333, 0], ["Pd", "4o", 0.165, 0.2434, 0.3211], ["In", "1b", 0, 0.5, 0], ["In", "2m", 0.3294, 0, 0.6662], ["In", "2n", 0.332, 0.5, 0.6687]]}}, "values": {"formation_energy_eV_per_atom": -0.58, "energy_above_hull_meV_per_atom": 8, "cohesive_energy_eV_per_atom": 4.02, "band_gap_eV": 0.0, "states_at_fermi_level_per_eV_per_atom": 0.4, "unenhanced_sommerfeld_coefficient_mJ_per_K2_per_mol_of_atoms": 0.94, "density_g_per_cm3": 10.18, "volume_Å3_per_atom": 17.13, "magnetic_order": "none", "dimensions_of_bonding": 3, "is_polar": false, "nearest_neighbours_Å": {"Ti–Pd": 2.73, "Pd–In": 2.76}, "neighbours": {"Ti": "8 Pd (4 at 2.73 and 4 at 2.75 Å) and 6 In (4 at 3.24 and 2 at 3.26 Å)", "Pd1": "2 Ti at 2.75 Å, 6 In (2 at 2.76, 2 at 2.86 and 2 at 2.88 Å) and 5 Pd (1 at 3.05 and 4 at 3.19 Å)", "Pd2": "1 Ti at 2.73 Å, 7 In at 2.77 to 2.91 Å and 3 Pd (1 at 3.18 and 2 at 3.19 Å)", "In1": "8 Pd (4 at 2.77 and 4 at 2.88 Å), 4 In at 3.23 Å and 2 Ti at 3.26 Å", "In2": "8 Pd (2 at 2.76, 4 at 2.79 and 2 at 2.85 Å), 4 In (2 at 3.24 and 2 at 3.26 Å) and 2 Ti at 3.24 Å", "In3": "8 Pd (4 at 2.84, 2 at 2.86 and 2 at 2.91 Å) and 6 In (2 at 3.23, 2 at 3.26 and 2 at 3.27 Å)"}, "lowest_mixture_of_other_formulas": [{"formula": "Pd13In9", "space_group": "P-3m1", "share_of_atoms": 0.349, "formation_energy_eV_per_atom": -0.588, "structure_is_by_analogy": true}, {"formula": "Pd2TiIn", "space_group": "Fm-3m", "share_of_atoms": 0.333, "formation_energy_eV_per_atom": -0.619, "structure_is_from": "the Materials Project"}, {"formula": "Pd2In3", "space_group": "P-3m1", "share_of_atoms": 0.318, "formation_energy_eV_per_atom": -0.556, "structure_is_from": "the Materials Project"}], "energy_above_that_mixture_meV_per_atom": 8}, "notes_on_the_results": {"notes": ["The crystal's relaxation began in space group P2/m with 12 atoms in the primitive cell, and ended within 0.03 Å of the higher symmetry of space group Cmmm.", "Another structure of this formula, one from Alexandria in space group P2/m, lies 1 meV per atom above the crystal, which counts as a tie, and has nearly the same volume.", "No lower state came from starting with parallel or opposed spins."]}, "run_times": {"relaxation_and_ground_state": ["The learned potential PET-MAD, first guess at the structure, which DFT may not use (12 atoms): 15 s on 4 vCPUs (Intel Xeon).", "r²SCAN single point, 5 runs (12 atoms): from 16 s (192 k-points, light settings) to 27 s (48 k-points, spin-polarised) on 4 vCPUs (AMD EPYC), summing to 1.7 min.", "r²SCAN single point, 7 runs (spin-polarised, light settings): from 12 s (12 atoms, 162 k-points) to 29 s (24 atoms, 90 k-points) on 16 vCPUs (AMD EPYC), summing to 2.5 min.", "r²SCAN relaxation, 2 runs (12 atoms): 22 s (200 k-points, 7 steps) and 30 s (440 k-points, 6 steps) on 16 vCPUs (AMD EPYC).", "r²SCAN single point with band energies (12 atoms, 216 k-points, bands at 320 k-points): 20 s on 16 vCPUs (AMD EPYC).", "Together these used 67 vCPU-minutes."]}}